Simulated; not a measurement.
{"formula": "Hf2PtCu", "space_group": "P2_1/m", "property": "relaxed structure and formation energy", "method": {"name": "r²SCAN", "program": "dft", "known_error": "On alloys and other crystals with few anions or none in our tests, it missed measured formation enthalpies by 0.05 eV per atom and volumes by 1.5% on average. Its competing phases and elements may have used any of our builds. Put on one zero, their energies agreed within 0.13 meV per atom in nine of ten, but about one magnetic run in fifty ended in another state."}, "notes": ["A learned potential took the relaxation's first steps, and DFT finished it. No distortion of lower symmetry was looked for, except any that an order of spins or orbitals brings, so the crystal may be unstable against one.", "The values with spin–orbit coupling rest on a further run, with no atom moved. All the others leave it out.", "The hull is built from a list of measured and predicted phases of these elements, in the same method. Most of those were relaxed by a learned potential and then loosely by DFT, which in a few left the potential's cell as it was.", "In our tests the cohesive energies of 22 transition metals missed by 0.4 eV per atom on average, and a compound carries its elements' errors in proportion.", "The states at the Fermi level are averaged over about 0.1 eV.", "A label such as Hf1 counts that element's sites, in the structure's order.", "The formation energy is relative to hcp Hf, fcc Pt and fcc Cu.", "Our list of phases has no other structure of this formula, so none was compared."], "values": {"formation_energy_eV_per_atom": -0.696, "energy_above_hull_meV_per_atom": 3, "cohesive_energy_eV_per_atom": 6.27, "band_gap_eV": 0.0, "states_at_fermi_level_per_eV_per_atom": 0.57, "unenhanced_sommerfeld_coefficient_mJ_per_K2_per_mol_of_atoms": 1.34, "density_g_per_cm3": 14.33, "volume_Å3_per_atom": 17.84, "magnetic_order": "none", "formation_energy_with_spin_orbit_eV_per_atom": -0.706, "band_gap_with_spin_orbit_eV": 0.0, "states_at_fermi_level_with_spin_orbit_per_eV_per_atom": 0.57, "dimensions_of_bonding": 3, "is_polar": false, "nearest_neighbours_Å": {"Pt–Cu": 2.72, "Hf–Cu": 2.74, "Hf–Pt": 2.75}, "neighbours": {"Hf1": "4 Pt (3 at 2.78 and 1 at 2.79 Å), 3 Cu (2 at 2.79 and 1 at 2.86 Å) and 8 Hf at 3.31 to 3.60 Å", "Hf2": "4 Cu (1 at 2.74, 2 at 2.75 and 1 at 2.77 Å), 3 Pt (2 at 2.75 and 1 at 2.91 Å) and 8 Hf at 3.27 to 3.65 Å", "Pt": "3 Cu (2 at 2.72 and 1 at 3.24 Å) and 7 Hf at 2.75 to 2.91 Å", "Cu": "3 Pt (2 at 2.72 and 1 at 3.24 Å) and 7 Hf at 2.74 to 2.86 Å"}, "lowest_mixture_of_other_formulas": [{"formula": "HfPt", "space_group": "Cmcm", "share_of_atoms": 0.5, "formation_energy_eV_per_atom": -1.221, "structure_is_from": "the Materials Project"}, {"formula": "Hf7Cu10", "space_group": "Cmce", "share_of_atoms": 0.327, "formation_energy_eV_per_atom": -0.19, "structure_is_from": "the Materials Project"}, {"formula": "Hf2Cu", "space_group": "I4/mmm", "share_of_atoms": 0.173, "formation_energy_eV_per_atom": -0.153, "structure_is_from": "the Materials Project"}], "energy_above_that_mixture_meV_per_atom": 3}, "structure": {"cell": {"a": 5.204, "b": 4.255, "c": 6.657, "beta": 104.5}, "sites": [["Hf", "2e", 0.2236, 0.25, 0.4379], ["Hf", "2e", 0.2057, 0.25, 0.9371], ["Pt", "2e", 0.6736, 0.25, 0.2841], ["Cu", "2e", 0.6629, 0.25, 0.7959]], "relaxed_in": "r²SCAN", "before_relaxation": {"source": "a calculated one from the Alexandria database", "space_group": "P2_1/m", "cell": {"a": 5.487, "b": 4.299, "c": 6.686, "beta": 113.1}, "sites": [["Hf", "2e", 0.2118, 0.25, 0.4186], ["Hf", "2e", 0.2176, 0.25, 0.9159], ["Pt", "2e", 0.6599, 0.25, 0.2939], ["Cu", "2e", 0.6766, 0.25, 0.8023]]}}, "notes_on_the_results": {"notes": ["The relaxed crystal is itself among the listed phases, one from Alexandria.", "No lower state came from starting with parallel or opposed spins."]}, "run_times": {"relaxation_and_ground_state": ["The learned potential PET-MAD, first guess at the structure, which DFT may not use (8 atoms): 9 s on 4 vCPUs (AMD EPYC).", "r²SCAN single point, 8 runs (8 atoms): from 14 s (240 k-points, light settings) to 53 s (240 k-points, spin-polarised, light settings) on 4 vCPUs (AMD EPYC), summing to 4.0 min.", "r²SCAN single point, 3 runs: from 13 s (8 atoms, 616 k-points) to 23 s (16 atoms, 120 k-points, spin-polarised, light settings) on 16 vCPUs (AMD EPYC), summing to 57 s.", "r²SCAN relaxation (8 atoms, 270 k-points, 10 steps): 27 s on 16 vCPUs (AMD EPYC).", "r²SCAN single point with band energies (8 atoms, 288 k-points, bands at 420 k-points): 17 s on 16 vCPUs (AMD EPYC).", "r²SCAN single point with density of states (8 atoms, 150 k-points, 1,200-point k-mesh for the density of states): 15 s on 16 vCPUs (AMD EPYC).", "r²SCAN+SOC single point with density of states (8 atoms, 150 k-points, 1,200-point k-mesh for the density of states): 49 s on 16 vCPUs (AMD EPYC).", "Together these used 60 vCPU-minutes."]}}